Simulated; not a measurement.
{"formula": "SrAlON", "space_group": "Pca2_1", "property": "second-order optical susceptibility", "method": {"name": "r²SCAN perturbation theory to third order, for the electrons at low frequency with the ions held", "program": "The DFT code, with our own scripts for the figures over directions", "known_error": "In our tests on 17 crystals with gaps over 1.5 eV in r²SCAN, a main entry was typically 15% from the one measured with infrared light and at worst 3 times it, in NaNO₂, and small entries were far rougher."}, "notes": ["The response has local fields but no excitons, and keeps r²SCAN's own gap, which is about 2.6 eV on its k-mesh, though a mesh can miss the band edges.", "d is half of χ⁽²⁾, in Voigt's notation with x, y and z along a, b and c. Symmetry, and Kleinman's at low frequency, gives the entries that aren't listed, and all change sign in the inverted crystal.", "A powder's d is Kurtz and Perry's root mean square over orientations, which ignores phase matching. The largest d is a size, without its sign.", "The remaining notes are on the crystal's structure and ground state.", "The gap in r²SCAN is typically 20 to 30% too narrow, by our tests."], "structure": {"cell": {"a": 5.831, "b": 7.338, "c": 5.32}, "sites": [["Sr", "4a", 0.0543, 0.1718, 0], ["Al", "4a", 0.086, 0.593, 0.0047], ["O", "4a", 0.0012, 0.1638, 0.4882], ["N", "4a", 0.1367, 0.5443, 0.3428]], "relaxed_in": "r²SCAN", "starting_structure": "a calculated one from the Open Quantum Materials Database"}, "values": {"powder_d_pm_per_V": 1.6, "largest_d_with_pump_and_harmonic_polarised_alike_pm_per_V": 3.57, "light_polarised_for_that_d": "along c", "d_pm_per_V": {"d33": 3.57, "d32": -1.37, "d31": -0.82}, "refractive_indices_for_light_polarised": {"along a": 1.947, "along b": 1.995, "along c": 1.95}, "miller_ratio_pm_per_V": 0.069}, "ground_state": {"method": "r²SCAN", "program": "dft", "energy_above_hull_meV_per_atom": 89, "magnetic_order": "none"}, "notes_on_the_results": {"notes": ["Miller's ratio is the powder's d over the cube of the mean linear susceptibility. The run bounds its own numerical error at 0.01 pm/V in an entry of d."]}, "run_times": {"this_property": ["r²SCAN DFPT Raman tensors and χ⁽²⁾ with their ground state (16 atoms, 60 k-points, further k-points of its own for the field's response): 80 s on 16 vCPUs (Intel Xeon)."]}}